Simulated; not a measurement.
{"formula": "C18H9F4N3O4", "space_group": "P-1", "property": "relaxed structure and formation energy", "method": {"name": "r²SCAN+rVV10", "program": "dft", "known_error": "On molecular and organic crystals with hydrogen in our tests, none with a Hubbard U, it put 14 formation energies 0.1 eV per atom below their measured enthalpies, and made volumes 5% too small, on average. Its competing phases and elements may have used any of our builds. Put on one zero, their energies agreed within 0.13 meV per atom in nine of ten, but about one magnetic run in fifty ended in another state."}, "notes": ["The hull is built from a list of measured and predicted phases of these elements, in the same method. Most of those were relaxed by a learned potential and then loosely by DFT, which in a few left the potential's cell as it was.", "The formation energy leaves out zero-point energy, which matters with so much hydrogen.", "The cohesive energy is relative to free atoms, and not to free molecules.", "An organic compound can lie far above the hull and still keep, since its bonds change only over high barriers.", "The groups are judged by their atoms' distances, and leave out bonds to metals.", "A label such as C1 counts that element's sites, in the structure's order.", "The formation energy is relative to graphite, H₂ molecules, O₂ molecules, N₂ molecules and F₂ molecules.", "Our list of phases has no other structure of this formula, so none was compared.", "In a crystal of molecules, the gap in r²SCAN+rVV10 was typically 35 to 45% narrower than by G₀W₀ in our tests."], "structure": {"cell": {"a": 6.889, "b": 11.461, "c": 11.805, "alpha": 61.27, "beta": 87.05, "gamma": 79.11}, "sites": [["C", "2i", 0.001, 0.3564, 0.4045], ["C", "2i", 0.0355, 0.4137, 0.7702], ["C", "2i", 0.0445, 0.5376, 0.1455], ["C", "2i", 0.0593, 0.506, 0.6408], ["C", "2i", 0.0837, 0.3082, 0.3208], ["C", "2i", 0.0915, 0.2727, 0.8148], ["C", "2i", 0.1027, 0.3997, 0.1907], ["C", "2i", 0.1405, 0.1527, 0.8523], ["C", "2i", 0.1576, 0.1606, 0.3751], ["C", "2i", 0.2826, 0.9845, 0.3261], ["C", "2i", 0.3048, 0.972, 0.2042], ["C", "2i", 0.3895, 0.7949, 0.1538], ["C", "2i", 0.4063, 0.5402, 0.8349], ["C", "2i", 0.414, 0.5494, 0.3288], ["C", "2i", 0.4425, 0.6369, 0.7106], ["C", "2i", 0.45, 0.6468, 0.2045], ["C", "2i", 0.4581, 0.4031, 0.8759], ["C", "2i", 0.4655, 0.4121, 0.3704], ["H", "2i", 0.012, 0.7152, 0.4947], ["H", "2i", 0.0615, 0.6092, 0.0455], ["H", "2i", 0.1243, 0.4673, 0.5774], ["H", "2i", 0.1668, 0.3624, 0.126], ["H", "2i", 0.1638, 0.0077, 0.1491], ["H", "2i", 0.1904, 0.0462, 0.8907], ["H", "2i", 0.1734, 0.9279, 0.3881], ["H", "2i", 0.4142, 0.0278, 0.1417], ["H", "2i", 0.4226, 0.9501, 0.3821], ["O", "2i", 0.1672, 0.0794, 0.4892], ["O", "2i", 0.2142, 0.1268, 0.2822], ["O", "2i", 0.362, 0.8748, 0.0397], ["O", "2i", 0.3688, 0.8292, 0.2474], ["N", "2i", 0.2446, 0.892, 0.7697], ["N", "2i", 0.3167, 0.827, 0.7261], ["N", "2i", 0.3974, 0.7764, 0.6595], ["F", "2i", 0.3204, 0.5856, 0.4118], ["F", "2i", 0.3174, 0.5809, 0.9169], ["F", "2i", 0.4101, 0.3199, 0.9948], ["F", "2i", 0.4234, 0.3246, 0.4891]], "relaxed_in": "r²SCAN+rVV10", "before_relaxation": {"source": "a measured one from the Crystallography Open Database", "space_group": "P-1", "cell": {"a": 7.133, "b": 11.657, "c": 11.979, "alpha": 61.83, "beta": 86.14, "gamma": 76.85}, "sites": [["C", "2i", 0.0037, 0.3546, 0.4033], ["C", "2i", 0.0369, 0.419, 0.7678], ["C", "2i", 0.0461, 0.5298, 0.1509], ["C", "2i", 0.0608, 0.5081, 0.6414], ["C", "2i", 0.0873, 0.3052, 0.3228], ["C", "2i", 0.0944, 0.2784, 0.8126], ["C", "2i", 0.1076, 0.3933, 0.1951], ["C", "2i", 0.144, 0.162, 0.8498], ["C", "2i", 0.1606, 0.1585, 0.3743], ["C", "2i", 0.2855, 0.9825, 0.3252], ["C", "2i", 0.3072, 0.9715, 0.2052], ["C", "2i", 0.3838, 0.7955, 0.1526], ["C", "2i", 0.4067, 0.5417, 0.8314], ["C", "2i", 0.4079, 0.5544, 0.3254], ["C", "2i", 0.4437, 0.6335, 0.7097], ["C", "2i", 0.4454, 0.6471, 0.2038], ["C", "2i", 0.4623, 0.4053, 0.8724], ["C", "2i", 0.4635, 0.4187, 0.3668], ["H", "2i", 0.01, 0.7052, 0.5103], ["H", "2i", 0.0605, 0.5892, 0.0645], ["H", "2i", 0.121, 0.4751, 0.5859], ["H", "2i", 0.1633, 0.3595, 0.1392], ["H", "2i", 0.1828, 0.0086, 0.1558], ["H", "2i", 0.1838, 0.0685, 0.8797], ["H", "2i", 0.1912, 0.9319, 0.3791], ["H", "2i", 0.4037, 0.0205, 0.1524], ["H", "2i", 0.4105, 0.9477, 0.3737], ["O", "2i", 0.167, 0.0799, 0.4865], ["O", "2i", 0.2174, 0.1237, 0.2846], ["O", "2i", 0.3511, 0.8724, 0.043], ["O", "2i", 0.3709, 0.8297, 0.2443], ["N", "2i", 0.2443, 0.8895, 0.7666], ["N", "2i", 0.316, 0.8246, 0.7231], ["N", "2i", 0.3954, 0.7738, 0.6566], ["F", "2i", 0.3129, 0.5931, 0.406], ["F", "2i", 0.3149, 0.5849, 0.9113], ["F", "2i", 0.4137, 0.3253, 0.9906], ["F", "2i", 0.4215, 0.3336, 0.4852]]}}, "values": {"formation_energy_eV_per_atom": -0.267, "energy_above_hull_meV_per_atom": 429, "cohesive_energy_eV_per_atom": 5.24, "band_gap_eV": 3.29, "gap_is_direct": false, "least_direct_gap_eV": 3.3, "density_g_per_cm3": 1.69, "volume_Å3_per_atom": 10.55, "magnetic_order": "none", "covalent_groups_of_non_metals_per_formula_unit": {"C18H9F4N3O4": 1}, "dimensions_of_bonding": 0, "is_polar": false, "nearest_neighbours_Å": {"C–H": 1.07, "N–N": 1.13, "C–C": 1.21, "C–O": 1.21, "C–F": 1.33, "C–N": 1.39}, "neighbours": {"C1, C3, C4 and C7": "1 H at 1.08 Å and 2 C at 1.38 to 1.40 Å (C–C–C 120°)", "C2, C5 and C16": "3 C at 1.40 to 1.48 Å", "C6": "2 C at 1.21 and 1.42 Å (180° apart)", "C8": "1 H at 1.07 Å and 1 C at 1.21 Å", "C9 and C12": "2 O at 1.21 to 1.35 Å (124° apart) and 1 C at 1.48 Å", "C10 and C11": "2 H at 1.09 Å (109° apart), 1 O at 1.44 Å and 1 C at 1.51 Å (O–C–C 105°)", "C13, C14, C17 and C18": "1 F at 1.33 to 1.34 Å and 2 C at 1.38 to 1.40 Å", "C15": "1 N at 1.39 Å and 2 C at 1.39 and 1.40 Å", "H1, H2, H3, H4, H5, H6, H7, H8 and H9": "1 C at 1.07 to 1.09 Å", "O1 and O3": "1 C at 1.21 Å", "O2 and O4": "2 C at 1.33 to 1.44 Å (115 to 116° apart)", "N1": "1 N at 1.13 Å", "N2": "2 N at 1.13 and 1.24 Å (169° apart)", "N3": "1 N at 1.24 Å and 1 C at 1.39 Å (N–N–C 120°)", "F1, F2, F3 and F4": "1 C at 1.33 to 1.34 Å"}, "lowest_mixture_of_other_formulas": [{"formula": "C", "share_of_atoms": 0.421}, {"formula": "NH4HF2", "space_group": "Pmna", "share_of_atoms": 0.281, "formation_energy_eV_per_atom": -1.183, "structure_is_from": "the Materials Project"}, {"formula": "CO2", "space_group": "Pa-3", "share_of_atoms": 0.158, "formation_energy_eV_per_atom": -1.384, "structure_is_from": "the Materials Project"}, {"formula": "NH4(HF)3F", "space_group": "R3c", "share_of_atoms": 0.105, "formation_energy_eV_per_atom": -1.365, "structure_is_from": "the Materials Project"}, {"formula": "N2", "space_group": "P4_2/mnm", "share_of_atoms": 0.035, "formation_energy_eV_per_atom": -0.047, "structure_is_from": "the Materials Project"}], "energy_above_that_mixture_meV_per_atom": 429}, "measured": ["Measured at 173 K: a = 7.133 Å, b = 11.657 Å, c = 11.979 Å, α = 61.83°, β = 86.14° and γ = 76.85° (Meng et al., CrystEngComm, 2014; COD 7218284). The relaxed volume is 6.1% smaller. In the measured cell, the relaxed fractional coordinates put every atom but H within 0.11 Å of its measured place, and every H within 0.24 Å. A measured place of H is often rough, above all where it was found with X-rays, which hardly see H and put it too near the atom that it is bonded to. One C atom's nearest C in the measured crystal lies at 1.18 Å, and in the relaxed one those two lie 1.21 Å apart. Either the calculation or the measurement may be at fault, since published coordinates are often much less sure than the cell."], "notes_on_the_results": {"notes": ["DFT reaches this structure both by itself and after a learned potential has taken the relaxation's first steps. No distortion of lower symmetry was looked for, except any that an order of spins or orbitals brings, so the crystal may be unstable against one.", "Its volume ends 6% smaller than in the measured structure from which it began. The calculation leaves out thermal and zero-point expansion.", "The strongest bonds, judged by their lengths, form separate C₁₈H₉O₄N₃F₄ groups, and the shortest contact between those is H–O at 2.09 Å. Between atoms other than H it is F–F at 2.76 Å.", "No moments survive from a start with parallel spins.", "The band gap is indirect, from the zone-boundary point k = (0.5, 0, −0.5) to the zone-boundary point k = (0.5, 0, 0). The least direct gap lies at the zone-boundary point k = (0.5, 0, 0). Here k is in the reciprocal axes of the conventional cell."]}, "run_times": {"relaxation_and_ground_state": ["The learned potential PET-MAD, first guess at the structure, which DFT may not use (76 atoms): 66 s on 4 vCPUs (AMD EPYC).", "r²SCAN+rVV10 single point, 2 runs (76 atoms, 12 k-points, spin-polarised): 21 to 34 s each on 16 vCPUs (Intel Xeon).", "r²SCAN+rVV10 relaxation, 4 runs (76 atoms): from 13 s (12 k-points, 2 steps) to 64 s (60 k-points, 2 steps) on 16 vCPUs (Intel Xeon), summing to 3.1 min.", "r²SCAN+rVV10 single point with band energies, 2 runs (76 atoms, 12 k-points): 29 s (bands at 45 k-points) and 63 s (bands at 84 k-points) on 16 vCPUs (Intel Xeon).", "Together these used 93 vCPU-minutes."]}}